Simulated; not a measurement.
{"fragment": "SiH3I", "formula": "SiH3I", "face": "NiSi₂(111)", "about": "Part of a network of reactions for the thermal atomic layer deposition of NiSi2 on itself. The slab was cut from the crystal at rev-vdW-DF2's lattice (a = 5.437 Å), and is 10.9 Å thick, with its lowest 50% of atoms held and Si outermost. In rev-vdW-DF2 it had the lowest surface energy of 18 endings of 9 low-index faces that aren't polar, each in its smallest cell, at chemical potentials midway between those of the film's equilibria with its two neighbouring solids. In rev-vdW-DF2's tests of this slab with Cl, CO and an adatom, a finer k-mesh than the energies' moved an energy of adsorption by up to 0.02 eV (2.5%), a wider cell (where the site was the same) by 0.009 eV (1.1%), and more held layers by 0.01 eV (1.2%), where the percentages are of those energies' mean size.", "method": "Plane-wave PAW DFT. rev-vdW-DF2 made the structures and vibrations, from starts that learned potentials proposed, and r²SCAN+rVV10, optB88-vdW and RPBE are single points on those structures. optB88-vdW is close kin to rev-vdW-DF2, so their agreement shows little, and RPBE has no dispersion, so it binds large fragments too weakly. A star marks what is adsorbed. Each fragment is alone in its cell on a clean face, where a film that grows is crowded and rough. Energies are electronic, with no zero-point energy unless they say so. The slab is Ni36Si72, with its lowest 54 atoms held, in a cell of 1.15 nm² by 30 Å, with a dipole correction. Its k-mesh is 2×2 shifted for structures and 3×3 shifted for energies, which are extrapolated from a Gaussian smearing of 0.2 eV. Each energy had a search for lower electronic states. rev-vdW-DF2's also tested for a magnet, and the other methods have spin only where it found one. Free molecules and solids were relaxed in rev-vdW-DF2 too, in cells and meshes of their own, and each method has one cutoff for them and the slab. Atoms count as bonded within 1.22 times the sum of their covalent radii plus 0.1 Å, and hollows of different stacking aren't told apart. Wavenumbers are with the slab held still, so by the reduced mass the stretch of a bond to one of its atoms is too low, by up to about half where that atom is much the lighter.", "search": "The learned potential PET-MAD relaxed 40 starts, which were made by bringing the free molecule down onto the face, so a form that lies behind a barrier isn't among them. It then tried 16 changes to the lowest. Another learned potential relaxed 96 more starts. DFT relaxed 5 of the proposed structures.", "known_errors": ["Against 9 binding energies of H, O and small molecules on Ru, Rh and Ir, derived from measurements, the mean absolute error was 0.33 eV (29% of the mean size) in rev-vdW-DF2, 0.49 (43%) in r²SCAN+rVV10, 0.33 (29%) in optB88-vdW and 0.29 (25%) in RPBE. In rev-vdW-DF2, all of them were too strong. RPBE's error is mostly that of NH₃ and two alkanes, which it binds too weakly or not at all. In rev-vdW-DF2, 7 differences between them of over 0.2 eV (0.61 on average) were 25% off, and 100% had the right sign. So rev-vdW-DF2 missed our pass mark (0.2 eV and 25%, with differences under 50% off and 85% right in sign). Trends between faces are barely tested. No measured case had a halogen, a precursor or a large ligand, or was on Mo or a compound.", "A random 75 early fragments were searched again, about three times as hard and from another seed. In rev-vdW-DF2 that found a state over 0.1 eV lower (3% of a mean formation energy) in 6 of them, by at most 0.8 eV. The larger ones among them had had about 50 to 65 starts on PET-MAD, where later ones have 112."], "adsorption_energy_eV": {"reaction": "SiH3I(g) → SiH3I*", "rev-vdW-DF2": -0.39, "r²SCAN+rVV10": -0.39, "optB88-vdW": -0.46, "RPBE": 0.17, "range": "0.63 eV, 179% of their mean size (0.07 eV without RPBE)", "signs": "differ, but only by RPBE's"}, "formation_energy_eV": {"reaction": "SiH4(g) + HI(g) → SiH3I* + H2(g)", "rev-vdW-DF2": -1.04, "r²SCAN+rVV10": -1.08, "optB88-vdW": -1.13, "RPBE": -0.44, "range": "0.69 eV, 75% of their mean size (0.09 eV without RPBE)", "signs": "agree"}, "desorption": {"about": "Whole, by detailed balance with an ideal gas, assuming that every collision sticks with no barrier, on 15 sites a nm². It may react sooner. The adsorbate's atoms vibrate harmonically on a rigid slab, with imaginary modes and those under 50 cm⁻¹ raised to that, which understates the entropy of what is loosely bound.", "°C": [200, 300, 400], "rev-vdW-DF2_zero_point_change_on_adsorbing_eV": 0.02, "free_energy_of_adsorption_at_10_Pa_eV": {"rev-vdW-DF2": [0.77, 1.0, 1.22], "r²SCAN+rVV10": [0.77, 1.0, 1.22], "optB88-vdW": [0.69, 0.92, 1.14]}, "log10_rate_constant_per_s": {"rev-vdW-DF2": [12.0, 12.5, 12.9], "r²SCAN+rVV10": [12.0, 12.5, 12.9], "optB88-vdW": [11.2, 11.8, 12.3], "range": [0.8, 0.7, 0.6]}, "unbound_at_this_structure_or_too_weakly_bound_for_a_rate_in": ["RPBE"]}, "in_rev-vdW-DF2": {"bonded": "no bond to the slab", "bonds_to_the_slab_Å": "none, and the nearest contact is 3.34 Å", "own_bonds_Å": {"Si1–H2": 1.49, "Si1–H3": 1.49, "Si1–H4": 1.49, "Si1–I5": 2.47}, "bader_charge_e": 0.0, "bader_charges_e": {"Si1": 2.47, "H2": -0.64, "H3": -0.64, "H4": -0.64, "I5": -0.54}, "work_function_eV": {"clean": 4.74, "with_it": 4.57}, "largest_move_of_a_slab_atom_Å": 0.01, "wavenumbers_cm-1": "10 20 29 30 64 160 336 555 566 851 897 912 2157 2178 2186", "structure_Å": "Si1 0.00 0.00 3.47; H2 -0.17 -1.32 2.81; H3 0.29 -0.16 4.92; H4 1.06 0.80 2.80; I5 -2.13 1.23 3.26"}, "run_times": ["a search for a fragment's poses with the learned potential PET-MAD (113 atoms): 282 s on 16 vCPUs (AMD EPYC).", "relaxations with a learned potential, and not DFT (113 atoms): 9 s on one shared H100.", "rev-vdW-DF2 relaxation of a slab, 6 runs (108 to 113 atoms): 33 to 360 s each on 16 vCPUs (AMD EPYC, Intel Xeon).", "rev-vdW-DF2 single point on a slab, with a search for lower electronic states, 3 runs (108 to 113 atoms): 26 to 542 s each on 16 vCPUs (AMD EPYC).", "r²SCAN+rVV10 single point on a slab, with a search for lower electronic states, 2 runs (108 to 113 atoms): 154 to 1,391 s each on 16 vCPUs (AMD EPYC, Intel Xeon).", "optB88-vdW single point on a slab, with a search for lower electronic states, 2 runs (108 to 113 atoms): 47 to 228 s each on 16 vCPUs (AMD EPYC, Intel Xeon).", "RPBE single point on a slab, with a search for lower electronic states, 2 runs (108 to 113 atoms): 34 to 189 s each on 16 vCPUs (AMD EPYC, Intel Xeon).", "rev-vdW-DF2 force constants of an adsorbate by finite differences in the DFT code (113 atoms): 1,595 s on 16 vCPUs (Intel Xeon)."]}